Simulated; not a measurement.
{"formula": "Ti3Ni2Ga3", "space_group": "P-62m", "property": "orbital make-up of the electronic states", "method": {"name": "r²SCAN, with Löwdin's projections of the states", "program": "our DFT code", "known_error": "In our tests on 61 crystals, our DFT code and VASP agreed within 0.05 eV on a centre and 1 point on a share nine times in ten, but another choice of orbitals often changes a share by 10 to 60% of itself, and typically moves a centre by 0.1 eV, or by 0.3 for an early metal's d and 0.7 for a metal's p."}, "notes": ["Our DFT code projects the states on free atoms' orbitals, made orthogonal by Löwdin's method, and our own script averages over energy, so counts and shares are approximate.", "A shell's centre is the mean energy of the middle 80% of its filled states, over all its element's atoms, and its marks are the means around their 10% and 90% points. Its count includes its share of the bonds, so a formally empty shell has one too.", "Energies are from the Fermi level, and states are counted down to −12 eV, or −17 for Ti 3d, Ga 4s and Ga 4p. A shell may have gaps between its marks, so its centre is a mean and needn't be a level. Weight in a distant band can pull a mark far out, and the centre too.", "Densities of states are of both spins, and are converged to about 5%, except beside narrow peaks and in dips. Those at the Fermi level are averaged over about 0.1 eV, so beside a steep edge they take in its tail.", "The rest of the states lies in shells that aren't named, such as most elements' outer s, or in no orbital, as between the atoms. Most metals' empty p shells aren't projected on, so their neighbours' counts and shares take in part of that weight."], "values": {"filled_shells": {"Ti 3d": {"electrons_per_atom": 2.9, "centre_eV": -2.15, "lower_mark_eV": -4.9, "upper_mark_eV": -0.3}, "Ni 3d": {"electrons_per_atom": 8.8, "centre_eV": -2.77, "lower_mark_eV": -3.7, "upper_mark_eV": -1.5}, "Ga 4s": {"electrons_per_atom": 1.1, "centre_eV": -6.98, "lower_mark_eV": -9.6, "upper_mark_eV": -2.8}, "Ga 4p": {"electrons_per_atom": 2.5, "centre_eV": -3.33, "lower_mark_eV": -7.4, "upper_mark_eV": -0.8}}, "states_at_the_fermi_level_per_eV_per_atom": 0.64, "mean_states_per_eV_per_atom_in_ranges_from_the_fermi_level": {"−1.5 to 0 eV": 0.64, "−0.3 to 0 eV": 0.56, "0 to 0.3 eV": 0.83, "0 to 1.5 eV": 0.91}, "shares_at_the_fermi_level_percent": {"Ti 3d": 61, "Ni 3d": 21, "Ga 4p": 10, "Ga 4s": 2, "the rest": 6}, "states_at_the_fermi_level_per_eV_per_atom_of_its_element": {"Ti 3d": 1.04, "Ni 3d": 0.53, "Ga 4s": 0.028, "Ga 4p": 0.17}}, "structure": {"cell": {"a": 6.602, "c": 3.052}, "sites": [["Ti", "3f", 0.413, 0, 0], ["Ni", "2d", "1/3", "2/3", 0.5], ["Ga", "3g", 0.7631, 0, 0.5]], "relaxed_in": "r²SCAN", "starting_structure": "a calculated one from the Alexandria database"}, "ground_state": {"method": "r²SCAN", "program": "our DFT code", "energy_above_hull_meV_per_atom": 53, "magnetic_order": "none"}, "notes_on_the_results": {"notes": ["Within 1.5 eV of the Fermi level the density of states, per eV and atom and averaged over about 0.1 eV, is highest (1.58) at +1.25 eV. Within 1.5 eV of the Fermi level it is lowest (0.35) at +0.50 eV."]}, "run_times": {"this_property": ["Our DFT code, r²SCAN single point with density of states (8 atoms, 432 k-points, 3,024-point k-mesh for the density of states): 76 s on 4 vCPUs (AMD EPYC)."]}}